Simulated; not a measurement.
{"formula": "Ba6ZnCo5Si6O24", "space_group": "P1", "property": "relaxed structure and formation energy", "method": {"name": "r²SCAN+U (U = 2.3 eV on Co)", "program": "dft", "known_error": "On oxides and halides with a U in our tests, it missed measured formation enthalpies by 0.03 eV per atom and volumes by 1% on average. Its competing phases and elements may have used any of our builds. Put on one zero, their energies agreed within 0.13 meV per atom in nine of ten, but about one magnetic run in fifty ended in another state."}, "notes": ["A learned potential took the relaxation's first steps, and DFT finished it. No distortion of lower symmetry was looked for, except any that an order of spins or orbitals brings, so the crystal may be unstable against one.", "The hull is built from a list of measured and predicted phases of these elements, in the same method. Most of those were relaxed by a learned potential and then loosely by DFT, which in a few left the potential's cell as it was.", "The energies of the metals with a U, and of O₂, F₂ and Cl₂, each have a shift that is fitted to measured formation enthalpies.", "A label such as Ba1 counts that element's sites, in the structure's order.", "Our list of phases has no other structure of this formula, so none was compared.", "The relaxed crystal is itself among the listed phases, one from the Materials Project.", "In our tests on oxides, the gap in r²SCAN with a U missed measured ones by 0.5 eV on average, and was about as often too wide as too narrow.", "r²SCAN+U can choose the wrong magnetic order, or give one to a crystal that really has none."], "caution": "Some of these results are doubtful; see the notes after them.", "structure": {"cell": {"a": 8.691, "b": 9.121, "c": 9.127, "alpha": 60.12, "beta": 89.98, "gamma": 90}, "sites": [["Ba", "1a", 0, 0, 0], ["Ba", "1a", 0.005, 0.3318, 0.3386], ["Ba", "1a", 0.0369, 0.6652, 0.6716], ["Ba", "1a", 0.5002, 0.332, 0.3358], ["Ba", "1a", 0.505, -0.0009, 0.0047], ["Ba", "1a", 0.5365, 0.6626, 0.6725], ["Zn", "1a", 0.3146, 0.3355, 0.9891], ["Co", "1a", 0.3155, 0.679, 0.3422], ["Co", "1a", 0.3171, 0.9796, 0.6835], ["Co", "1a", 0.8142, 0.3507, 0.6583], ["Co", "1a", 0.8163, 0.6527, 0.9999], ["Co", "1a", 0.8166, 0.993, 0.3568], ["Si", "1a", 0.2125, 0.0061, 0.3427], ["Si", "1a", 0.2133, 0.651, 0.0124], ["Si", "1a", 0.2144, 0.3363, 0.6595], ["Si", "1a", 0.7142, 0.3235, 1.0017], ["Si", "1a", 0.713, 0.6786, 0.3301], ["Si", "1a", 0.7122, 0.9928, 0.6851], ["O", "1a", 0.0346, 0.3847, 0.6042], ["O", "1a", 0.0348, 0.5921, 0.0194], ["O", "1a", 0.0352, 0.0115, 0.3995], ["O", "1a", 0.2267, 0.8569, 0.9108], ["O", "1a", 0.2235, 0.9058, 0.2366], ["O", "1a", 0.2304, 0.2321, 0.8652], ["O", "1a", 0.2734, 0.2232, 0.5771], ["O", "1a", 0.2699, 0.202, 0.2293], ["O", "1a", 0.272, 0.5695, 0.2074], ["O", "1a", 0.3061, 0.5767, 0.9074], ["O", "1a", 0.3063, 0.5156, 0.5847], ["O", "1a", 0.3095, 0.9017, 0.5184], ["O", "1a", 0.5346, 0.7378, 0.3242], ["O", "1a", 0.535, 0.9341, 0.746], ["O", "1a", 0.5348, 0.3152, 0.9537], ["O", "1a", 0.7248, 0.0979, 0.4792], ["O", "1a", 0.7291, 0.4239, 0.1075], ["O", "1a", 0.7262, 0.4726, 0.43], ["O", "1a", 0.7657, 0.1082, 0.767], ["O", "1a", 0.7752, 0.129, 0.1128], ["O", "1a", 0.7714, 0.7617, 0.1347], ["O", "1a", 0.8075, 0.7499, 0.4364], ["O", "1a", 0.8054, 0.4304, 0.8221], ["O", "1a", 0.8115, 0.8183, 0.7578]], "relaxed_in": "r²SCAN+U (U = 2.3 eV on Co)", "before_relaxation": {"source": "a calculated one from the Alexandria database", "space_group": "P1", "cell": {"a": 8.798, "b": 9.24, "c": 9.248, "alpha": 60.06, "beta": 89.96, "gamma": 89.99}, "sites": [["Ba", "1a", 0, 0, 0], ["Ba", "1a", 0.0072, 0.3331, 0.3351], ["Ba", "1a", 0.0309, 0.6673, 0.6673], ["Ba", "1a", 0.5007, 0.3331, 0.3343], ["Ba", "1a", 0.5072, 0.0008, 0.001], ["Ba", "1a", 0.5305, 0.665, 0.668], ["Zn", "1a", 0.3126, 0.3355, 0.9866], ["Co", "1a", 0.315, 0.6797, 0.3363], ["Co", "1a", 0.315, 0.9836, 0.6802], ["Co", "1a", 0.8145, 0.3493, 0.6552], ["Co", "1a", 0.8145, 0.6536, 0.9982], ["Co", "1a", 0.815, 0.9972, 0.35], ["Si", "1a", 0.2113, 0.0066, 0.3402], ["Si", "1a", 0.2105, 0.653, 0.0077], ["Si", "1a", 0.2115, 0.3395, 0.6545], ["Si", "1a", 0.711, 0.3262, 0.9951], ["Si", "1a", 0.7112, 0.6799, 0.3274], ["Si", "1a", 0.7108, 0.9937, 0.681], ["O", "1a", 0.0324, 0.3884, 0.5977], ["O", "1a", 0.0317, 0.5944, 0.018], ["O", "1a", 0.0328, 0.016, 0.39], ["O", "1a", 0.2236, 0.8585, 0.9053], ["O", "1a", 0.2239, 0.9054, 0.2357], ["O", "1a", 0.226, 0.2357, 0.8599], ["O", "1a", 0.2707, 0.2258, 0.5733], ["O", "1a", 0.2724, 0.201, 0.2282], ["O", "1a", 0.272, 0.5719, 0.2013], ["O", "1a", 0.3006, 0.5776, 0.9026], ["O", "1a", 0.3031, 0.5186, 0.5777], ["O", "1a", 0.3034, 0.903, 0.5187], ["O", "1a", 0.5325, 0.7384, 0.3191], ["O", "1a", 0.5323, 0.9424, 0.7397], ["O", "1a", 0.5326, 0.3177, 0.9451], ["O", "1a", 0.7244, 0.0975, 0.4757], ["O", "1a", 0.7241, 0.428, 0.0991], ["O", "1a", 0.7244, 0.4742, 0.4294], ["O", "1a", 0.7695, 0.1074, 0.7624], ["O", "1a", 0.7712, 0.1317, 0.1079], ["O", "1a", 0.7708, 0.7612, 0.1329], ["O", "1a", 0.8034, 0.7552, 0.4308], ["O", "1a", 0.8036, 0.4299, 0.8165], ["O", "1a", 0.8041, 0.8155, 0.7567]]}}, "values": {"formation_energy_eV_per_atom": -2.757, "energy_above_hull_meV_per_atom": 16, "band_gap_eV": 3.57, "gap_is_direct": true, "least_direct_gap_eV": 3.57, "density_g_per_cm3": 4.6, "volume_Å3_per_atom": 14.94, "magnetic_order": "ferrimagnetic", "kind_of_order_is_decided_in_this_method": false, "net_moment_μB_per_formula_unit": 3.0, "dimensions_of_bonding": 3, "is_polar": true, "nearest_neighbours_Å": {"Si–O": 1.63, "Zn–O": 1.94, "Co–O": 1.96, "Ba–O": 2.69}, "neighbours": {"Ba1 and Ba4": "6 O at 2.69 to 2.75 Å [2 more O at 3.58 to 3.66 Å]", "Ba2, Ba5 and Ba6": "9 O at 2.69 to 3.07 Å", "Ba3": "9 O at 2.74 to 3.04 Å", "Zn": "4 O (3 at 1.94 and 1 at 1.96 Å) [ZnO₄, with angles of 99, 109, 112 and 123°]", "Co1, Co2, Co3, Co4 and Co5": "4 O at 1.96 to 1.97 Å [CoO₄, with angles of 98 to 126°]", "Si1, Si2, Si3, Si4, Si5 and Si6": "4 O at 1.63 to 1.64 Å [SiO₄ tetrahedron, angles 106 to 113°]", "O1, O2, O3, O7, O9, O11, O12, O13, O14, O19, O20, O21, O22 and O23": "1 Si at 1.63 Å, 1 Co at 1.96 to 1.97 Å (Si–O–Co 121 to 151°) and 2 Ba at 2.70 to 3.04 Å", "O4, O5, O16, O17, O18 and O24": "1 Si at 1.63 Å, 1 Co at 1.96 to 1.97 Å (Si–O–Co 120 to 121°) and 2 Ba (1 at 2.69 to 2.74 and 1 at 3.02 to 3.07 Å)", "O6, O8, O10 and O15": "1 Si at 1.63 to 1.64 Å, 1 Zn at 1.94 to 1.96 Å (Si–O–Zn 121 to 150°) and 2 Ba at 2.69 to 3.02 Å"}, "shortest_distances_of_other_pairs_Å": {"Zn–Si": 3.12, "Co–Si": 3.12, "Ba–Si": 3.41, "Ba–Zn": 3.43, "Ba–Co": 3.43}, "lowest_mixture_of_other_formulas": [{"formula": "Ba2CoSi2O7", "space_group": "C2/c", "share_of_atoms": 0.571, "formation_energy_eV_per_atom": -3.003}, {"formula": "Ba2ZnSi2O7", "space_group": "C2/c", "share_of_atoms": 0.286, "formation_energy_eV_per_atom": -3.085, "structure_is_from": "the Materials Project"}, {"formula": "CoO", "space_group": "P6_3mc", "share_of_atoms": 0.143, "formation_energy_eV_per_atom": -1.233, "structure_is_from": "the Materials Project"}], "energy_above_that_mixture_meV_per_atom": 16}, "notes_on_the_results": {"notes": ["Through their 6 O, Ba1 and Ba4 each share faces with 2 Ba, and corners with 1 Zn, 5 Co and 6 Si. Through their 9 O, Ba2 and Ba3 each share faces with 2 Ba, edges with 3 Co and 3 Si, and corners with 3 Ba, 1 Zn, 2 Co and 3 Si. Through their 9 O, Ba5 and Ba6 each share faces with 2 Ba, edges with 1 Zn, 2 Co and 3 Si, and corners with 3 Ba, 3 Co and 3 Si. Through its 4 O, Zn shares edges with 2 Ba, and corners with 4 Ba and 4 Si. Through its 4 O, each Co shares edges with 2 Ba, and corners with 4 Ba and 4 Si. Through their 4 O, Si1 to Si4 each share edges with 2 Ba, and corners with 4 Ba, 1 Zn and 3 Co. Through their 4 O, Si5 and Si6 each share edges with 2 Ba, and corners with 4 Ba and 4 Co.", "The formation energy is relative to bcc Ba, hcp Zn, Co's fitted energy, diamond Si and O₂'s fitted energy.", "The CoO in the mixture lies 4 meV per atom below its usual form, which is in space group Fm-3m (COD 1533087).", "The magnetic order is undecided, since the lowest states are too close to rank with confidence.", "Occupations of the d shells' natural orbitals, out of 1 for each spin, with U = 2.3 eV on Co: Co1, majority 1.00 × 2, 0.99 × 3 and minority 1.00, 0.99, 0.11, 0.09 × 2; Co2, majority 1.00 × 2, 0.99 × 3 and minority 0.99 × 2, 0.11, 0.09 × 2; Co3, majority 1.00 × 2, 0.99 × 3 and minority 1.00, 0.99, 0.11, 0.09 × 2; Co4, majority 1.00 × 2, 0.99 × 3 and minority 0.99 × 2, 0.11, 0.09 × 2. Other sites are left out.", "The electrons with a U may settle in several states, and this is the lowest that a search found in this cell.", "The band gap is direct, at Γ. Both edges of the gap belong to the minority spin."]}, "run_times": {"relaxation_and_ground_state": ["The learned potential PET-OMat, first guess at the structure, which DFT may not use (42 atoms): 15 s on 4 vCPUs (AMD EPYC).", "r²SCAN+U single point, 53 runs: from 9 s (42 atoms, 8 k-points, spin-polarised, light settings) to 8.2 min (84 atoms, 32 k-points, spin-polarised) on 16 vCPUs, summing to 47 min.", "r²SCAN+U search for the lowest filling of the orbitals, 2 runs (42 atoms, 8 k-points, spin-polarised, light settings): 30 s to 2.0 min each on 16 vCPUs (AMD EPYC).", "r²SCAN+U relaxation (42 atoms, 3×3×3 k-mesh, spin-polarised, 5 steps): 54 s on 16 vCPUs (AMD EPYC).", "r²SCAN+U single point with band energies, 2 runs (42 atoms, 64 k-points, spin-polarised): 57 s (bands at 7 k-points) and 3.1 min (bands at 106 k-points) on 16 vCPUs (AMD EPYC).", "Together these used 15 vCPU-hours."]}}